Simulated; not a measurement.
{"fragment": "cyclo[C(CH2CH3)CH2CH2CH2CH]", "formula": "C7H12", "face": "Ni₂Al₃(10-11)", "about": "Part of a network of reactions for the thermal atomic layer deposition of Ni2Al3 on itself. The slab was cut from the crystal at rev-vdW-DF2's lattice (a = 4.023, c = 4.895 Å), and is 8.5 Å thick, with its lowest 56% of atoms held and Al outermost. In rev-vdW-DF2 it had the lowest surface energy of 27 endings of 9 low-index faces that aren't polar, each in its smallest cell, at chemical potentials midway between those of the film's equilibria with its two neighbouring solids. In rev-vdW-DF2's tests of this slab with Cl, CO and an adatom, a finer k-mesh than the energies' moved an energy of adsorption by up to 0.01 eV (0.9%), a wider cell (where the site was the same) by 0.01 eV (0.9%), and more held layers by 0.04 eV (2.9%), where the percentages are of those energies' mean size.", "method": "Plane-wave PAW DFT. rev-vdW-DF2 made the structures and vibrations, from starts that learned potentials proposed, and r²SCAN+rVV10, optB88-vdW and RPBE are single points on those structures. optB88-vdW is close kin to rev-vdW-DF2, so their agreement shows little, and RPBE has no dispersion, so it binds large fragments too weakly. A star marks what is adsorbed. Each fragment is alone in its cell on a clean face, where a film that grows is crowded and rough. Energies are electronic, with no zero-point energy unless they say so. The slab is Al60Ni30, with its lowest 50 atoms held, in a cell of 1.21 nm² by 27.5 Å, with a dipole correction. Its k-mesh is 2×2 shifted for structures and 3×3 for energies, which are extrapolated from a Gaussian smearing of 0.2 eV. Each energy had a search for lower electronic states. rev-vdW-DF2's also tested for a magnet, and the other methods have spin only where it found one. Free molecules and solids were relaxed in rev-vdW-DF2 too, in cells and meshes of their own, and each method has one cutoff for them and the slab. Atoms count as bonded within 1.22 times the sum of their covalent radii plus 0.1 Å, and hollows of different stacking aren't told apart. Wavenumbers are with the slab held still, so by the reduced mass the stretch of a bond to one of its atoms is too low, by up to about half where that atom is much the lighter.", "search": "The learned potential PET-MAD relaxed 112 starts, which were made by docking it at random sites. It then tried 96 changes to the lowest. Another learned potential relaxed 144 more starts. DFT relaxed 4 of the proposed structures.", "known_errors": ["Against 9 binding energies of H, O and small molecules on Ru, Rh and Ir, derived from measurements, the mean absolute error was 0.33 eV (29% of the mean size) in rev-vdW-DF2, 0.49 (43%) in r²SCAN+rVV10, 0.33 (29%) in optB88-vdW and 0.29 (25%) in RPBE. In rev-vdW-DF2, all of them were too strong. RPBE's error is mostly that of NH₃ and two alkanes, which it binds too weakly or not at all. In rev-vdW-DF2, 7 differences between them of over 0.2 eV (0.61 on average) were 25% off, and 100% had the right sign. So rev-vdW-DF2 missed our pass mark (0.2 eV and 25%, with differences under 50% off and 85% right in sign). Trends between faces are barely tested. No measured case had a halogen, a precursor or a large ligand, or was on Mo or a compound.", "A random 75 early fragments were searched again, about three times as hard and from another seed. In rev-vdW-DF2 that found a state over 0.1 eV lower (3% of a mean formation energy) in 6 of them, by at most 0.8 eV. The larger ones among them had had about 50 to 65 starts on PET-MAD, where later ones have 112."], "adsorption_energy_eV": {"reaction": "cyclo[C(CH2CH3)CH2CH2CH2CH](g) → cyclo[C(CH2CH3)CH2CH2CH2CH]*", "rev-vdW-DF2": -1.57, "r²SCAN+rVV10": -1.6, "optB88-vdW": -1.67, "RPBE": -0.39, "range": "1.28 eV, 98% of their mean size (0.10 eV without RPBE)", "signs": "agree"}, "formation_energy_eV": {"reaction": "7 CH4(g) → cyclo[C(CH2CH3)CH2CH2CH2CH]* + 8 H2(g)", "rev-vdW-DF2": 4.31, "r²SCAN+rVV10": 5.05, "optB88-vdW": 4.21, "RPBE": 6.41, "range": "2.20 eV, 44% of their mean size (0.84 eV without RPBE)", "signs": "agree"}, "desorption": {"about": "Whole, by detailed balance with an ideal gas, assuming that every collision sticks with no barrier, on 15 sites a nm². It may react sooner. The adsorbate's atoms vibrate harmonically on a rigid slab, with imaginary modes and those under 50 cm⁻¹ raised to that, which understates the entropy of what is loosely bound.", "°C": [200, 300, 400], "rev-vdW-DF2_zero_point_change_on_adsorbing_eV": -0.04, "free_energy_of_adsorption_at_10_Pa_eV": {"rev-vdW-DF2": [-0.23, 0.06, 0.34], "r²SCAN+rVV10": [-0.26, 0.02, 0.3], "optB88-vdW": [-0.33, -0.04, 0.24]}, "log10_rate_constant_per_s": {"rev-vdW-DF2": [1.5, 4.4, 6.4], "r²SCAN+rVV10": [1.2, 4.1, 6.1], "optB88-vdW": [0.5, 3.5, 5.6], "range": [1.0, 0.9, 0.8]}, "unbound_at_this_structure_or_too_weakly_bound_for_a_rate_in": ["RPBE"]}, "in_rev-vdW-DF2": {"bonded": "C to 1 Al (×2)", "bonds_to_the_slab_Å": {"C8–Al(s)": [2.06], "C9–Al(s)": [2.03]}, "own_bonds_Å": {"C1–C5": 1.53, "C5–C8": 1.54, "C8–C9": 1.58, "C9–C11": 1.54, "C11–C14": 1.53, "C8–C17": 1.55, "C14–C17": 1.53}, "bader_charge_e": -1.42, "bader_charges_e": {"C1": 0.01, "C5": 0.05, "C8": -0.56, "C9": -0.61, "C11": 0.04, "C14": 0.04, "C17": 0.03}, "work_function_eV": {"clean": 3.87, "with_it": 3.84}, "largest_move_of_a_slab_atom_Å": 0.5, "wavenumbers_cm-1": "43 60 94 102 139 172 177 235 261 269 354 445 469 568 685 739 784 808 842 886 898 914 955 976 1001 1018 1040 1057 1101 1140 1155 1200 1241 1247 1252 1264 1272 1294 1351 1387 1409 1418 1435 1436 1445 2656 2792 2827 2856 2885 2918 2927 2968 2973 2976 2982 3001", "poses_and_their_eV_above_it_on_the_structures_mesh": [["C to 1 Al (×2)", 0.0], ["C to 1 Al (×2)", 0.03], ["C to 1 Al (×2)", 0.05]], "structure_Å": "C1 0.00 0.00 3.36; H2 -0.22 -0.87 4.00; H3 -0.57 -0.13 2.43; H4 -0.39 0.90 3.87; C5 1.50 0.13 3.08; H6 1.68 1.09 2.54; H7 2.03 0.26 4.04; C8 2.15 -1.01 2.29; C9 3.70 -0.73 2.15; H10 3.94 0.21 2.69; C11 4.42 -1.89 2.87; H12 5.38 -1.59 3.32; H13 4.67 -2.72 2.16; C14 3.39 -2.43 3.87; H15 3.35 -1.77 4.75; H16 3.62 -3.45 4.23; C17 2.09 -2.35 3.07; H18 2.06 -3.22 2.38; H19 1.18 -2.44 3.68; Al(s) 1.48 -1.16 0.34; Al(s) 4.26 -0.46 0.22"}, "run_times": ["a search for a fragment's poses with the learned potential PET-MAD (109 atoms): 1,129 s on 16 vCPUs (Intel Xeon).", "relaxations with a learned potential, and not DFT (109 atoms): 27 s on one shared H100.", "rev-vdW-DF2 relaxation of a slab, 5 runs (90 to 109 atoms): 31 to 157 s each on 16 vCPUs (AMD EPYC, Intel Xeon).", "rev-vdW-DF2 single point on a slab, with a search for lower electronic states, 3 runs (90 to 109 atoms): 22 to 760 s each on 16 vCPUs (AMD EPYC, Intel Xeon).", "r²SCAN+rVV10 single point on a slab, with a search for lower electronic states, 2 runs (90 to 109 atoms): 166 to 209 s each on 16 vCPUs (AMD EPYC, Intel Xeon).", "optB88-vdW single point on a slab, with a search for lower electronic states, 2 runs (90 to 109 atoms): 123 to 135 s each on 16 vCPUs (Intel Xeon).", "RPBE single point on a slab, with a search for lower electronic states, 2 runs (90 to 109 atoms): 38 to 205 s each on 16 vCPUs (AMD EPYC, Intel Xeon).", "rev-vdW-DF2 force constants of an adsorbate by finite differences in the DFT code, 4 runs (109 atoms): 451 to 1,507 s each on 16 vCPUs (AMD EPYC, Intel Xeon)."]}